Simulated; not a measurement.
{"formula": "Ir3Te2Se4", "space_group": "C2/m", "property": "orbital make-up of the electronic states", "method": {"name": "r²SCAN, with Löwdin's projections of the states", "program": "our DFT code", "known_error": "In our tests on 61 crystals, our DFT code and VASP agreed within 0.05 eV on a centre and 1 point on a share nine times in ten, but another choice of orbitals often changes a share by 10 to 60% of itself, and typically moves a centre by 0.1 eV, or by 0.3 for an early metal's d and 0.7 for a metal's p."}, "notes": ["Our DFT code projects the states on free atoms' orbitals, made orthogonal by Löwdin's method, and our own script averages over energy, so counts and shares are approximate.", "A shell's centre is the mean energy of the middle 80% of its filled states, over all its element's atoms, and its marks are the means around their 10% and 90% points. Its count includes its share of the bonds, so a formally empty shell has one too.", "Energies are from the Fermi level, and states are counted down to −12 eV, or −17 for Te 5s, Te 5p and Se 4p. A shell may have gaps between its marks, so its centre is a mean and needn't be a level. Weight in a distant band can pull a mark far out, and the centre too.", "Densities of states are of both spins, and are converged to about 5%, except beside narrow peaks and in dips. Those at the Fermi level are averaged over about 0.1 eV, so beside a steep edge they take in its tail.", "The rest of the states lies in shells that aren't named, such as most elements' outer s, or in no orbital, as between the atoms. Most metals' empty p shells aren't projected on, so their neighbours' counts and shares take in part of that weight.", "These states are calculated without spin–orbit coupling, which would split Ir 5d, Se 4p and Te 5p."], "structure": {"cell": {"a": 19.121, "b": 3.845, "c": 5.097, "beta": 90.25}, "sites": [["Ir", "2a", 0, 0, 0], ["Ir", "4i", 0.3451, 0, 0.4942], ["Te", "4i", 0.218, 0, 0.2491], ["Se", "4i", 0.1172, 0, 0.7866], ["Se", "4i", 0.4586, 0, 0.7209]], "relaxed_in": "r²SCAN", "starting_structure": "a calculated one from the Open Quantum Materials Database"}, "values": {"filled_shells": {"Ir 5d": {"electrons_per_atom": 7.8, "centre_eV": -3.39, "lower_mark_eV": -6.0, "upper_mark_eV": -1.5}, "Te 5s": {"electrons_per_atom": 1.8, "centre_eV": -12.11, "lower_mark_eV": -13.5, "upper_mark_eV": -7.0}, "Te 5p": {"electrons_per_atom": 3.9, "centre_eV": -4.16, "lower_mark_eV": -7.1, "upper_mark_eV": -1.4}, "Se 4p": {"electrons_per_atom": 4.2, "centre_eV": -4.61, "lower_mark_eV": -7.1, "upper_mark_eV": -1.4}}, "states_at_the_fermi_level_per_eV_per_atom": 0.3, "mean_states_per_eV_per_atom_in_ranges_from_the_fermi_level": {"−1.5 to 0 eV": 0.39, "−0.3 to 0 eV": 0.2, "0 to 0.3 eV": 0.46, "0 to 1.5 eV": 0.45}, "shares_at_the_fermi_level_percent": {"Se 4p": 48, "Ir 5d": 33, "Te 5p": 8, "Te 5s": 2, "the rest": 9}, "states_at_the_fermi_level_per_eV_per_atom_of_its_element": {"Ir 5d": 0.29, "Te 5s": 0.027, "Te 5p": 0.11, "Se 4p": 0.32}}, "ground_state": {"method": "r²SCAN", "program": "our DFT code", "energy_above_hull_meV_per_atom": 28, "magnetic_order": "none"}, "notes_on_the_results": {"notes": ["Within 1.5 eV of the Fermi level the density of states, per eV and atom and averaged over about 0.1 eV, is highest (0.69) at −0.90 eV. Within 1.5 eV of the Fermi level it is lowest (0.14) at −0.55 eV."]}, "run_times": {"this_property": ["Our DFT code, r²SCAN single point with density of states (9 atoms, 700 k-points, 3,757-point k-mesh for the density of states): 72 s on 16 vCPUs (AMD EPYC)."]}}